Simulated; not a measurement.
{"formula": "Ca3Cd(CO3)4", "space_group": "R32", "property": "relaxed structure and formation energy", "method": {"name": "r²SCAN", "program": "dft", "known_error": "On oxides and halides in our tests, it missed measured formation enthalpies by 0.07 eV per atom and volumes by 1% on average. Its competing phases and elements may have used any of our builds. Put on one zero, their energies agreed within 0.13 meV per atom in nine of ten, but about one magnetic run in fifty ended in another state."}, "notes": ["A learned potential took the relaxation's first steps, and DFT finished it. No distortion of lower symmetry was looked for, except any that an order of spins or orbitals brings, so the crystal may be unstable against one.", "The hull is built from a list of measured and predicted phases of these elements, in the same method. Most of those were relaxed by a learned potential and then loosely by DFT, which in a few left the potential's cell as it was.", "A label such as C1 counts that element's sites, in the structure's order.", "The formation energy is relative to fcc Ca, hcp Cd, graphite and O₂ molecules.", "Our list of phases has no other structure of this formula, so none was compared.", "The gap in r²SCAN is typically 20 to 30% too narrow, by our tests."], "values": {"formation_energy_eV_per_atom": -2.167, "energy_above_hull_meV_per_atom": 35, "cohesive_energy_eV_per_atom": 5.76, "band_gap_eV": 3.97, "gap_is_direct": true, "least_direct_gap_eV": 3.97, "density_g_per_cm3": 3.16, "volume_Å3_per_atom": 12.41, "magnetic_order": "none", "dimensions_of_bonding": 3, "is_polar": false, "nearest_neighbours_Å": {"C–O": 1.27, "Ca–O": 2.32, "Cd–O": 2.42}, "neighbours": {"Ca": "6 O (2 at 2.32 and 4 at 2.33 Å) [CaO₆ octahedron, angles 70 to 111°]", "Cd": "6 O at 2.42 Å [distorted CdO₆ trigonal prism]", "C1 and C2": "3 O at 1.27 to 1.29 Å", "O1 and O2": "1 C at 1.27 to 1.28 Å and 2 Ca at 2.32 to 2.33 Å", "O3": "1 C at 1.29 Å, 1 Ca at 2.33 Å and 1 Cd at 2.42 Å"}, "shortest_distances_of_other_pairs_Å": {"Ca–Ca": 3.81}, "lowest_mixture_of_other_formulas": [{"formula": "CaCO3", "space_group": "R-3c", "share_of_atoms": 0.5, "formation_energy_eV_per_atom": -2.433, "structure_is_from": "the Materials Project"}, {"formula": "CaCd(CO3)2", "space_group": "R-3", "share_of_atoms": 0.5, "formation_energy_eV_per_atom": -1.971, "structure_is_from": "the Materials Project"}], "energy_above_that_mixture_meV_per_atom": 35}, "structure": {"cell": {"a": 10.027, "c": 8.553}, "sites": [["Ca", "9d", 0.5214, 0, 0], ["Cd", "3a", 0, 0, 0], ["C", "3b", 0, 0, 0.5], ["C", "9e", 0.4783, 0, 0.5], ["O", "9e", 0.6051, 0, 0.5], ["O", "9e", 0.8723, 0, 0.5], ["O", "18f", 0.016, 0.2044, 0.8367]], "relaxed_in": "r²SCAN", "before_relaxation": {"source": "a calculated one from the Alexandria database", "space_group": "R32", "cell": {"a": 10.149, "c": 8.673}, "sites": [["Ca", "9d", 0.5228, 0, 0], ["Cd", "3a", 0, 0, 0], ["C", "3b", 0, 0, 0.5], ["C", "9e", 0.4775, 0, 0.5], ["O", "9e", 0.6042, 0, 0.5], ["O", "9e", 0.8725, 0, 0.5], ["O", "18f", 0.0154, 0.2049, 0.836]]}}, "notes_on_the_results": {"notes": ["Through its 6 O, Ca shares edges with 2 Ca, and corners with 2 Cd and 6 C. Through its 6 O, Cd shares corners with 6 Ca and 6 C. Through its 3 O, C1 shares corners with 6 Ca. Through its 3 O, C2 shares corners with 4 Ca and 2 Cd.", "No moments survive from a start with parallel spins.", "The band gap is direct, at Γ."]}, "run_times": {"relaxation_and_ground_state": ["The learned potential PET-MAD, first guess at the structure, which DFT may not use (20 atoms): 15 s on 4 vCPUs (Intel Xeon).", "r²SCAN single point, 2 runs (20 atoms): 20 s (54 k-points, spin-polarised) and 21 s (160 k-points) on 4 vCPUs (Intel Xeon).", "r²SCAN relaxation (20 atoms, 54 k-points, 5 steps): 23 s on 4 vCPUs (Intel Xeon).", "r²SCAN single point with band energies (20 atoms, 54 k-points, bands at 44 k-points): 16 s on 16 vCPUs (Intel Xeon).", "r²SCAN single point with band energies (20 atoms, 54 k-points, bands at 3 k-points): 12 s on 4 vCPUs (Intel Xeon).", "Together these used 10 vCPU-minutes."]}}